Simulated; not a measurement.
{"material": "amorphous SiO₂/largely crystalline HfO₂ with an oxide layer of 50% In and 50% Sn", "family": "dipole layers between amorphous silica and largely crystalline hafnia", "design": {"dopant": "Sn", "codopant": "In", "share": 50}, "added_cations_1e14_per_cm2": {"In": 3.63, "Sn": 3.63}, "method": "Learned potentials made this structure. NEP89 quenched the two films, and PET-MAD relaxed them, and then, with every mass set to 25 u, melted the middle of the stack at 5000 K, held it at 3200 K for 4.5 ps, cooled it to 1400 K in 9 ps and then to 100 K, and relaxed it. r²SCAN at 500 eV (PAW, Γ point, dipole correction) then relaxed it for up to 12 steps, towards 0.12 eV/Å. Atoms tagged 0 stayed where the potentials put them, and those tagged 2 moved as one body. The undoped stacks' and crystalline oxides' values were calculated beforehand in the DFT code, with the same PAW files. A threshold shift is the vacuum step of a blank, which is the same stack with a layer of HfO₂, less this stack's.", "check_against_measurements": "This method missed its check: for six elements, differences between mean shifts were 0.32 V off, where 0.25 was allowed and predicting no change gives 0.44. That supports a large change's direction, and not its size. The other quantities are unchecked. No measured shift was compared for In. No measured shift was compared for Sn.", "limits": "There is no silicon channel, gate metal or fixed charge, and the layer was put at the interface by hand. The potentials have no explicit long-range electrostatics. PET-MAD's energies favour large dipoles more than r²SCAN's do, so it probably exaggerates differences between layers. The slab's free faces can set its gap. The melt's height is fixed by an assumed volume for each oxide, which the added thickness mostly repeats.", "note": "This is one small glass. Its step scatters from glass to glass by 0.6 to 1.2 V, depending on the layer, so only the mean of many is a prediction. A state's shares are as the DFT code divides it among the atoms, and another division would give other shares.", "zero_of_the_shifts": "The blank only adds HfO₂ to HfO₂, which should shift nothing, yet its vacuum step lies 0.26 ± 0.05 V from that of the stack with no layer, for an unknown cause. So the zero of these shifts is unsure by about that much, and those from the blank were mostly more negative than the measured ones. This layer's mean shift is negative from the blank and positive from the stack with no layer, so the calculation doesn't show which way it moves a threshold.", "threshold_shift_of_all_cells_V": {"mean": -0.106, "standard_error": 0.069, "cells": 125, "mean_from_the_stack_with_no_layer": 0.149}, "r2SCAN": {"vacuum_step_hafnia_less_silica_eV": 1.02, "slab_gap_eV": 1.59, "highest_filled_state_shares": {"O": 0.94, "Si": 0.0, "Hf": 0.06, "In": 0.0, "Sn": 0.0}, "lowest_empty_state_shares": {"O": 0.58, "Si": 0.07, "Hf": 0.01, "In": 0.29, "Sn": 0.04}, "threshold_shift_V": -1.986, "largest_force_left_eV_per_angstrom": 0.055, "dopants": {"In": {"effective_coordination_number": 4.71, "oxygen_bond_angstrom": 2.118, "share_of_its_oxygens_on_Si": 0.53, "share_of_its_oxygens_on_Hf": 0.53}, "Sn": {"effective_coordination_number": 5.42, "oxygen_bond_angstrom": 2.045, "share_of_its_oxygens_on_Si": 0.4, "share_of_its_oxygens_on_Hf": 0.7}}, "Si_O_Si_bridges": 39, "oxygens_on_one_Si": 17, "O_O_bonds": 0}, "HSE06_on_that_structure": {"vacuum_step_hafnia_less_silica_eV": 1.061, "slab_gap_eV": 2.555}, "structure_from_the_learned_potentials": {"cell_angstrom": [10.5, 10.5, 29.0], "elements": "O Si Si Si O O O Si O O O O O O O Si O O Si Si O O Si O O Si O O Si O Si O Si O Si O O O Si O O O O O Si Si O O O Si O O O O Si O O Si O O O O O Si O Si O Si Si Si O O O O Hf O O O Hf Hf O Hf O Hf Hf O O Hf O O O O Hf O O O O Hf Hf O O O Hf O O Hf O O O O Hf O Hf Hf O O Hf Hf Hf O O O O O O O O O Hf O O Hf Hf Hf Hf O O O O Hf O O O O O O In O O In O Sn O O Sn In O O O In O Sn Sn O O O", "tags": "0001010110010101001110110111000101111000000100001001010101111010110001011212121111122222121211121222222211212221121212112122121111212212112221111111111111111111111111", "positions_angstrom": [[7.743, 0.365, 5.54], [9.655, 6.299, 8.159], [7.18, 1.645, 6.415], [9.774, 5.733, 11.026], [1.966, 5.513, 5.742], [2.724, 3.923, 9.711], [10.245, 7.582, 7.374], [1.962, 9.315, 10.233], [0.599, 10.058, 10.557], [6.762, 8.245, 5.346], [7.498, 1.3, 7.993], [0.968, 7.824, 12.831], [8.402, 5.485, 7.508], [8.232, 0.728, 12.409], [0.429, 5.288, 8.081], [10.193, 1.798, 15.096], [3.124, 0.401, 6.767], [3.268, 7.054, 7.505], [10.329, 7.03, 13.675], [2.247, 4.508, 11.135], [8.821, 4.511, 10.662], [9.973, 4.476, 5.789], [4.75, 6.055, 11.314], [5.304, 7.193, 12.323], [5.882, 6.712, 7.333], [8.022, 3.843, 15.112], [9.388, 6.448, 12.431], [7.24, 10.094, 10.098], [1.796, 0.036, 7.637], [5.55, 1.588, 6.216], [4.544, 6.226, 8.091], [6.685, 9.222, 13.433], [3.195, 3.532, 8.183], [9.593, 6.733, 9.73], [1.549, 1.96, 12.526], [2.412, 0.633, 12.66], [6.72, 2.084, 10.765], [1.057, 1.199, 8.531], [6.973, 10.341, 8.542], [4.412, 6.795, 5.206], [4.245, 4.676, 7.709], [9.366, 8.758, 5.354], [4.045, 2.17, 8.292], [2.568, 3.32, 12.35], [7.913, 9.271, 5.935], [8.308, 4.665, 6.111], [7.144, 5.593, 5.308], [2.264, 9.379, 8.682], [0.778, 5.099, 11.153], [2.872, 6.86, 5.927], [5.365, 10.351, 8.184], [2.916, 8.775, 11.314], [7.734, 9.245, 7.584], [3.56, 3.976, 20.001], [6.051, 6.814, 5.721], [0.878, 2.099, 11.052], [7.751, 3.126, 6.085], [7.817, 0.916, 10.881], [0.755, 4.156, 20.168], [5.33, 1.615, 13.959], [7.515, 3.24, 13.704], [1.903, 3.441, 7.171], [8.018, 5.471, 15.177], [0.908, 4.65, 6.648], [3.208, 5.702, 11.66], [5.51, 8.168, 13.616], [0.64, 10.018, 6.666], [0.274, 8.526, 6.174], [4.538, 0.976, 7.334], [0.252, 1.087, 9.969], [1.712, 7.989, 5.536], [9.185, 1.265, 10.008], [3.38, 8.224, 16.986], [2.147, 5.773, 21.972], [10.32, 9.498, 16.158], [10.12, 2.278, 21.766], [9.089, 0.583, 14.925], [2.148, 9.273, 21.975], [4.603, 2.228, 19.673], [4.69, 5.833, 19.628], [3.378, 2.672, 17.742], [9.775, 5.829, 19.621], [1.424, 9.419, 15.023], [3.613, 9.272, 23.373], [6.278, 0.529, 22.271], [7.393, 2.28, 21.973], [4.865, 5.778, 21.788], [6.278, 7.527, 22.271], [8.663, 0.381, 19.924], [4.908, 0.526, 23.745], [5.849, 5.416, 17.983], [7.724, 4.029, 23.789], [9.964, 9.29, 19.546], [6.054, 4.004, 20.107], [8.88, 9.77, 17.669], [7.39, 9.278, 21.976], [3.525, 0.468, 19.304], [3.613, 2.272, 23.373], [8.87, 2.277, 23.353], [10.162, 7.527, 23.72], [7.722, 0.53, 23.788], [10.119, 5.776, 21.766], [3.612, 5.772, 23.37], [4.865, 9.278, 21.79], [0.866, 7.489, 19.961], [9.89, 2.163, 19.714], [2.465, 7.522, 23.789], [6.919, 3.5, 16.259], [2.465, 4.022, 23.788], [4.909, 7.524, 23.746], [1.033, 0.522, 22.254], [5.938, 2.146, 18.159], [1.971, 7.398, 18.202], [1.033, 4.022, 22.251], [3.652, 0.485, 16.349], [2.465, 0.522, 23.794], [7.338, 3.904, 18.481], [8.87, 5.776, 23.353], [4.746, 9.315, 16.241], [8.754, 4.022, 19.937], [10.164, 4.024, 23.722], [8.884, 7.595, 19.724], [10.161, 0.527, 23.721], [4.909, 4.026, 23.747], [3.463, 7.69, 19.63], [4.866, 2.279, 21.79], [6.01, 0.496, 20.127], [8.471, 2.18, 18.172], [4.776, 9.186, 19.726], [5.797, 9.42, 17.977], [2.148, 2.271, 21.975], [9.804, 6.115, 16.298], [1.033, 7.523, 22.251], [8.869, 9.276, 23.353], [7.349, 0.455, 18.368], [7.392, 5.778, 21.974], [5.906, 7.496, 20.169], [8.605, 5.427, 17.821], [7.723, 7.527, 23.788], [6.278, 4.028, 22.272], [10.118, 9.277, 21.766], [0.664, 0.524, 20.184], [1.125, 9.656, 17.967], [0.912, 2.395, 18.351], [0.677, 5.503, 17.887], [9.534, 7.892, 14.854], [5.021, 2.189, 16.184], [3.16, 5.711, 18.167], [9.48, 3.218, 15.503], [5.862, 5.581, 15.96], [0.341, 5.779, 14.6], [7.152, 0.564, 14.08], [4.826, 6.38, 9.717], [0.509, 2.171, 13.72], [2.059, 4.068, 18.61], [4.617, 3.379, 13.256], [6.442, 0.362, 15.962], [0.621, 1.09, 16.197], [4.139, 9.014, 14.0], [7.406, 3.715, 11.717], [4.54, 4.148, 15.143], [2.275, 9.227, 13.318], [2.168, 0.886, 17.759], [5.66, 7.464, 15.109], [0.088, 7.712, 17.159], [5.508, 4.649, 11.774]]}, "structure_after_r2SCAN": {"cell_angstrom": [10.5, 10.5, 29.0], "elements": "O Si Si Si O O O Si O O O O O O O Si O O Si Si O O Si O O Si O O Si O Si O Si O Si O O O Si O O O O O Si Si O O O Si O O O O Si O O Si O O O O O Si O Si O Si Si Si O O O O Hf O O O Hf Hf O Hf O Hf Hf O O Hf O O O O Hf O O O O Hf Hf O O O Hf O O Hf O O O O Hf O Hf Hf O O Hf Hf Hf O O O O O O O O O Hf O O Hf Hf Hf Hf O O O O Hf O O O O O O In O O In O Sn O O Sn In O O O In O Sn Sn O O O", "tags": "0001010110010101001110110111000101111000000100001001010101111010110001011212121111122222121211121222222211212221121212112122121111212212112221111111111111111111111111", "positions_angstrom": [[7.743, 0.365, 5.54], [9.655, 6.299, 8.159], [7.18, 1.645, 6.415], [9.748, 5.778, 10.991], [1.966, 5.513, 5.742], [2.712, 3.962, 9.685], [10.245, 7.582, 7.374], [1.966, 9.317, 10.237], [0.62, 10.085, 10.553], [6.762, 8.245, 5.346], [7.498, 1.3, 7.993], [0.916, 7.988, 12.636], [8.402, 5.485, 7.508], [8.298, 0.78, 12.332], [0.429, 5.288, 8.081], [10.178, 1.892, 15.015], [3.124, 0.401, 6.767], [3.268, 7.054, 7.505], [10.318, 7.176, 13.536], [2.231, 4.588, 11.095], [8.823, 4.536, 10.623], [9.973, 4.476, 5.789], [4.775, 6.096, 11.275], [5.36, 7.247, 12.228], [5.882, 6.712, 7.333], [8.028, 3.882, 15.005], [9.349, 6.547, 12.341], [7.242, 10.092, 10.087], [1.796, 0.036, 7.637], [5.55, 1.588, 6.216], [4.544, 6.226, 8.091], [6.667, 9.37, 13.263], [3.195, 3.532, 8.183], [9.561, 6.772, 9.694], [1.505, 2.042, 12.471], [2.379, 0.728, 12.634], [6.74, 2.098, 10.68], [1.057, 1.199, 8.531], [6.973, 10.341, 8.542], [4.412, 6.795, 5.206], [4.245, 4.676, 7.709], [9.366, 8.758, 5.354], [4.045, 2.17, 8.292], [2.518, 3.399, 12.284], [7.913, 9.271, 5.935], [8.308, 4.665, 6.111], [7.144, 5.593, 5.308], [2.264, 9.379, 8.682], [0.773, 5.194, 11.088], [2.872, 6.86, 5.927], [5.365, 10.351, 8.184], [3.001, 8.858, 11.273], [7.734, 9.245, 7.584], [3.486, 4.011, 19.797], [6.051, 6.814, 5.721], [0.834, 2.151, 10.998], [7.751, 3.126, 6.085], [7.835, 0.932, 10.826], [0.698, 4.207, 19.949], [5.302, 1.684, 13.797], [7.608, 3.139, 13.626], [1.903, 3.441, 7.171], [8.012, 5.502, 14.937], [0.908, 4.65, 6.648], [3.225, 5.761, 11.606], [5.552, 8.265, 13.491], [0.64, 10.018, 6.666], [0.274, 8.526, 6.174], [4.538, 0.976, 7.334], [0.244, 1.093, 9.953], [1.712, 7.989, 5.536], [9.181, 1.246, 9.911], [3.397, 8.275, 16.829], [2.08, 5.813, 21.769], [10.264, 9.554, 16.015], [10.053, 2.318, 21.563], [9.067, 0.699, 14.832], [2.08, 9.313, 21.772], [4.552, 2.289, 19.504], [4.618, 5.892, 19.443], [3.318, 2.727, 17.518], [9.719, 5.895, 19.443], [1.436, 9.375, 14.951], [3.546, 9.312, 23.17], [6.21, 0.569, 22.068], [7.326, 2.32, 21.77], [4.798, 5.818, 21.585], [6.21, 7.567, 22.068], [8.608, 0.433, 19.736], [4.841, 0.566, 23.542], [5.79, 5.468, 17.805], [7.656, 4.069, 23.586], [9.903, 9.33, 19.375], [5.984, 4.039, 19.908], [8.846, 9.836, 17.487], [7.323, 9.318, 21.773], [3.48, 0.52, 19.105], [3.546, 2.312, 23.17], [8.803, 2.317, 23.15], [10.095, 7.567, 23.517], [7.655, 0.57, 23.585], [10.051, 5.816, 21.562], [3.545, 5.812, 23.167], [4.798, 9.318, 21.586], [0.805, 7.508, 19.747], [9.84, 2.21, 19.519], [2.398, 7.562, 23.586], [6.884, 3.574, 16.104], [2.398, 4.062, 23.585], [4.841, 7.564, 23.543], [0.966, 0.562, 22.05], [5.883, 2.208, 17.979], [1.93, 7.458, 18.006], [0.966, 4.062, 22.048], [3.62, 0.525, 16.168], [2.398, 0.562, 23.59], [7.286, 3.964, 18.31], [8.803, 5.816, 23.15], [4.741, 9.374, 16.091], [8.695, 4.086, 19.739], [10.096, 4.064, 23.518], [8.818, 7.646, 19.543], [10.094, 0.567, 23.518], [4.841, 4.066, 23.544], [3.39, 7.753, 19.442], [4.799, 2.319, 21.587], [5.951, 0.546, 19.928], [8.422, 2.239, 17.982], [4.73, 9.223, 19.542], [5.783, 9.48, 17.807], [2.081, 2.311, 21.772], [9.787, 6.147, 16.136], [0.965, 7.563, 22.048], [8.802, 9.316, 23.15], [7.293, 0.518, 18.195], [7.325, 5.818, 21.771], [5.837, 7.535, 19.95], [8.537, 5.502, 17.611], [7.656, 7.567, 23.584], [6.21, 4.068, 22.068], [10.051, 9.317, 21.563], [0.615, 0.568, 19.963], [1.099, 9.68, 17.778], [0.866, 2.428, 18.157], [0.635, 5.523, 17.638], [9.481, 8.025, 14.67], [4.954, 2.259, 16.046], [3.092, 5.764, 17.983], [9.5, 3.324, 15.459], [5.866, 5.658, 15.794], [0.386, 5.94, 14.432], [7.15, 0.694, 13.973], [4.838, 6.42, 9.681], [0.445, 2.311, 13.623], [2.003, 4.108, 18.405], [4.545, 3.426, 13.142], [6.424, 0.472, 15.828], [0.664, 1.124, 16.008], [4.152, 9.056, 13.87], [7.409, 3.712, 11.675], [4.514, 4.243, 14.986], [2.281, 9.305, 13.257], [2.135, 0.919, 17.596], [5.738, 7.566, 14.97], [0.008, 7.758, 16.993], [5.522, 4.682, 11.706]]}, "run_times": ["melt and quench of 2 cells with the learned potential PET-MAD, 64 runs (166 atoms): 2,500 to 6,075 s each on 4 vCPUs (AMD EPYC, Intel Xeon).", "r²SCAN relaxation, 127 runs (166 atoms): 131 to 1,155 s each on 16 vCPUs (AMD EPYC, Intel Xeon).", "HSE06 single point, 4 runs (166 atoms): 437 to 1,219 s each on 16 vCPUs (AMD EPYC, Intel Xeon)."]}